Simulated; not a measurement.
{"formula": "Rb3Tm3ThTe8", "space_group": "R-3m", "property": "effective masses", "method": {"name": "r²SCAN+rVV10 without spin–orbit coupling or phonons, as the bare bands' conductivity masses, averaged over each edge's carriers at 300 K", "program": "Our DFT code and BoltzTraP2 26.3.1", "known_error": "We have no test on the bands of thorium, whose masses depend strongly on the functional."}, "notes": ["A carrier's mass is the harmonic mean over directions.", "The distance to the next band is the least at one k-point, among the states within 0.1 eV of the edge.", "Real 4f levels, which are left out, can lie within the gap, and then take the place of a band edge.", "Spin–orbit coupling splits a degenerate valence top, and can make the holes' density-of-states mass lighter.", "In reality an actinide's 5f bands are much changed by spin–orbit coupling and by correlation, which are left out, so the figures for any edge that is made of them are only a rough guide.", "The remaining notes are on the crystal's structure and ground state.", "Tm is calculated as trivalent, with its 4f electrons held in the core, so their moment and levels are left out. Its PAW file is pslibrary's, regenerated with an added f projector that was set by agreement with VASP.", "Tm's empty 4f level may really lie below the conduction band, and narrow the gap.", "The gap in r²SCAN+rVV10 is typically 20 to 30% too narrow, by our tests.", "With spin–orbit coupling a gap in r²SCAN+rVV10 is usually too narrow, so it needn't be nearer the real one than the gap without.", "The ground state's values with spin–orbit coupling are our DFT code's without it, plus the changes that VASP finds in r²SCAN, since our DFT code can't add it with our PAW files that hold 4f electrons in the core."], "caution": "The crystal's structure or ground state is in some doubt; see the notes after the results.", "structure": {"cell": {"a": 8.824, "c": 25.585}, "sites": [["Rb", "9d", 0.5, 0, 0.5], ["Tm", "9e", 0.5, 0, 0], ["Th", "3a", 0, 0, 0], ["Te", "6c", 0, 0, 0.2674], ["Te", "18h", 0.1617, 0.8383, 0.599]], "relaxed_in": "r²SCAN+rVV10", "starting_structure": "a calculated one from the Alexandria database"}, "values": {"electron_mass_mₑ": 0.71, "electron_masses_by_direction_mₑ": {"in the ab plane": 0.64, "along c": 0.91}, "electron_density_of_states_mass_mₑ": 0.74, "effective_density_of_conduction_states_at_300_K_per_cm3": 1.6e+19, "conduction_bottom_at": "Γ", "distance_to_the_next_conduction_band_eV": 0.03, "hole_mass_mₑ": 0.65, "hole_masses_by_direction_mₑ": {"in the ab plane": 0.45, "along c": 7.5}, "hole_density_of_states_mass_mₑ": 1.5, "effective_density_of_valence_states_at_300_K_per_cm3": 4.7e+19, "valence_top_at": "Γ", "distance_to_the_next_valence_band_eV": 0.0}, "ground_state": {"method": "r²SCAN+rVV10", "program": "our DFT code", "energy_above_hull_meV_per_atom": 6, "magnetic_order_without_4f_moments": "none"}, "notes_on_the_results": {"notes": ["Two bands meet at the valence top, to within 5 meV.", "The remaining notes are on the crystal's structure and ground state.", "The ground state's band edges weren't searched for again with spin–orbit coupling, so its gap with that may be too wide."]}, "run_times": {"this_property": ["Our DFT code, r²SCAN+rVV10 single point with band energies, 6 runs (15 atoms, 16 k-points): from 19 s (bands at 17 k-points) to 64 s (bands at 320 k-points) on 16 vCPUs (Intel Xeon), summing to 3.5 min.", "BoltzTraP2, band interpolation and Boltzmann transport (15 atoms, 5 bands, 516 irreducible k-points): 5 s on 4 vCPUs (AMD EPYC).", "Together these used 56 vCPU-minutes."]}}